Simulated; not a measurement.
{"material": "amorphous Al₇₀Ta₂₁La₉ oxide", "family": "amorphous high-κ oxides", "design": {"base": "Al", "second": "La", "second_percent": 9, "third": "Ta", "third_percent": 21, "fourth": null, "fourth_percent": 0, "nitrogen": 0}, "nominal_atomic_percent": {"Al": 25.83, "La": 3.32, "O": 63.1, "Ta": 7.75}, "method": "One cell of this glass, which learned potentials quenched from the melt and DFT then relaxed. One cell's values scatter about the glass's. Springs kept the hot anions from pairing. So fast a quench leaves more disorder than a real glass has, and the composition may really crystallise or unmix. VASP then calculated the cells in r²SCAN+rVV10 at one k-point, without spin. A cell counts as relaxed if no force is over 0.15 eV/Å. A learned potential proposes how the ions follow a strain or a field, and directions in which it slides are pinned. That can leave one cell's modulus a fifth too high. The moduli are Voigt's averages, an upper bound. Neighbours are counted within 1.32 times the cation's usual distance to its three nearest anions, and their means are over the cations. The mean bond length averages each kind of bond's median. The formation energy is from the elements' crystals and molecules, whose runs had their own cutoff and k-meshes, with no correction. The electrons' responses are plain r²SCAN's. The spectrum is of independent electrons on a finer mesh, with the empty bands raised by HSE06's shift. Tauc's line is fitted where α is 30,000 to 200,000 per cm, and no gap is given where it ends well below the cells' lowest transitions. The index is at 633 nm, from ε∞ in a finite field, with that spectrum's dispersion.", "check_against_measurements": {"summary": "Against measurements on dense films and bulk glasses of oxides and oxynitrides, this method's mean error, and its root-mean-square error in a change, were: density 1% low and 5% (45 cases); Young's modulus 18% low and 21% (29 cases); index 1% high and 3% (34 cases); dielectric constant κ 3% low and 37% (76 cases); Tauc gap 13% low and 23% (31 cases, and 1 with no value). Over amorphous materials of all sorts, they were 1% high and 2% for 50 bond lengths, and 1% high and 13% for 53 coordination numbers. No formation energy or thermal conductivity was compared.", "properties": {"density": {"bar": "met", "least_change_taken_as_resolved": "12%"}, "Young's modulus": {"bar": "missed, with an error in a change of 21% (23% among films), against a bar of 11% and 64% for predicting no change", "least_change_taken_as_resolved": "26%"}, "refractive index": {"bar": "missed, with an error in a change of 4.1% among films, against a bar of 3.5% and 19% for predicting no change", "least_change_taken_as_resolved": "7%"}, "dielectric constant κ": {"bar": "missed, with an error in a change of 37% (45% among films), against a bar of 15% and 90% for predicting no change", "least_change_taken_as_resolved": "57%"}, "Tauc gap": {"bar": "missed, with an error in a change of 23%, against a bar of 9% and 39% for predicting no change", "least_change_taken_as_resolved": "26%"}, "mean bond length": {"bar": "missed, with an error in a change of 2.7% among films, against a bar of 2% and 22% for predicting no change", "least_change_taken_as_resolved": "4%"}, "mean coordination number": {"bar": "missed, with an error in a change of 13% (15% among films), against a bar of 10% and 69% for predicting no change", "least_change_taken_as_resolved": "17%"}}}, "atoms_in_the_cell": {"Al": 27, "La": 3, "O": 65, "Ta": 8}, "density_g_per_cm3": 4.732, "youngs_modulus_gpa": 129.063, "mean_coordination": 4.947, "mean_bond_length_angstrom": 1.927, "formation_energy_ev_per_atom": -3.242, "bulk_modulus_gpa": 104.349, "shear_modulus_gpa": 49.875, "failures": [], "structure_from_the_learned_potential": {"cubic_cell_side_angstrom": 10.876, "positions_angstrom": {"Al": [[5.932, 0.509, 9.902], [7.212, 6.091, 0.092], [1.0, 8.387, 0.411], [10.003, 5.424, 3.233], [8.746, 7.481, 4.417], [9.999, 4.774, 10.758], [9.379, 2.937, 6.782], [6.039, 8.881, 1.45], [4.085, 9.203, 10.507], [2.073, 1.742, 0.138], [4.72, 1.021, 5.735], [6.641, 3.672, 7.038], [1.081, 4.058, 2.0], [7.389, 10.143, 3.503], [7.445, 3.075, 0.758], [5.626, 9.419, 7.641], [4.524, 9.459, 4.467], [7.599, 6.904, 8.203], [0.928, 3.571, 8.433], [9.842, 7.652, 9.513], [4.849, 5.636, 8.902], [10.48, 5.987, 6.654], [3.426, 1.287, 2.886], [8.462, 9.986, 8.626], [2.708, 5.555, 6.592], [8.787, 8.188, 1.466], [8.426, 2.139, 9.468]], "La": [[2.049, 8.36, 8.177], [1.418, 2.855, 5.169], [9.952, 0.614, 1.199]], "O": [[10.093, 1.813, 5.552], [8.154, 8.358, 9.202], [7.904, 3.301, 5.675], [10.624, 4.219, 6.827], [10.199, 0.224, 3.413], [1.647, 10.69, 7.697], [9.907, 6.295, 5.003], [3.722, 5.825, 10.246], [8.428, 9.219, 4.648], [9.405, 6.745, 7.829], [5.565, 2.255, 6.655], [3.368, 1.203, 1.17], [10.392, 9.374, 8.694], [6.722, 10.522, 8.542], [1.283, 6.524, 6.835], [8.572, 4.361, 3.291], [10.018, 8.592, 0.325], [7.156, 6.837, 4.585], [4.531, 0.513, 4.045], [4.391, 8.969, 8.788], [6.958, 5.478, 7.164], [6.722, 4.602, 0.776], [7.997, 2.029, 2.075], [9.057, 0.501, 9.673], [0.715, 7.369, 9.757], [5.874, 3.332, 3.407], [1.879, 7.176, 1.41], [2.762, 4.649, 1.935], [6.349, 6.37, 9.459], [10.609, 5.1, 1.494], [6.553, 7.983, 7.139], [4.079, 6.299, 7.427], [5.285, 4.834, 5.339], [5.113, 3.932, 8.39], [5.84, 9.355, 3.186], [0.458, 4.238, 3.657], [0.842, 0.576, 10.361], [8.921, 6.141, 10.427], [5.528, 10.153, 0.226], [9.102, 10.768, 7.109], [2.374, 3.955, 7.365], [4.502, 1.125, 9.107], [5.055, 10.197, 6.143], [9.032, 3.215, 10.743], [3.203, 1.625, 6.478], [3.341, 2.858, 3.667], [7.729, 0.785, 4.38], [0.911, 2.508, 1.229], [2.827, 9.283, 3.97], [4.696, 6.019, 2.654], [8.059, 2.977, 8.023], [2.818, 5.073, 4.905], [2.37, 9.206, 10.456], [0.841, 9.609, 1.869], [8.022, 9.781, 1.898], [2.332, 2.564, 9.389], [0.373, 4.559, 9.653], [9.366, 7.18, 2.786], [7.17, 7.557, 1.077], [0.172, 9.68, 5.293], [4.595, 7.81, 5.18], [6.889, 1.888, 10.401], [1.836, 0.89, 3.655], [10.647, 2.144, 8.118], [4.526, 8.018, 0.921]], "Ta": [[3.455, 6.315, 1.15], [5.841, 6.622, 5.831], [3.837, 2.495, 8.068], [7.604, 2.892, 3.8], [0.183, 0.269, 8.627], [9.511, 0.003, 5.244], [4.232, 4.536, 3.73], [1.171, 10.031, 3.643]]}}, "structure_relaxed_by_dft": {"cubic_cell_side_angstrom": 10.843, "positions_angstrom": {"Al": [[5.905, 0.517, 9.866], [7.18, 6.076, 0.097], [0.999, 8.361, 0.415], [9.986, 5.422, 3.224], [8.715, 7.462, 4.402], [9.973, 4.766, 10.728], [9.347, 2.94, 6.766], [6.023, 8.855, 1.44], [4.074, 9.187, 10.472], [2.071, 1.726, 0.118], [4.724, 1.013, 5.7], [6.611, 3.675, 7.007], [1.086, 4.042, 1.991], [7.345, 10.124, 3.491], [7.405, 3.067, 0.762], [5.614, 9.386, 7.613], [4.513, 9.421, 4.451], [7.578, 6.89, 8.181], [0.927, 3.561, 8.411], [9.815, 7.63, 9.485], [4.835, 5.618, 8.88], [10.452, 5.977, 6.637], [3.413, 1.264, 2.869], [8.437, 9.958, 8.617], [2.704, 5.539, 6.572], [8.762, 8.172, 1.458], [8.405, 2.142, 9.442]], "La": [[2.039, 8.341, 8.16], [1.416, 2.835, 5.154], [9.937, 0.627, 1.199]], "O": [[10.048, 1.817, 5.537], [8.121, 8.335, 9.188], [7.885, 3.313, 5.656], [10.602, 4.213, 6.808], [10.178, 0.235, 3.427], [1.638, 10.674, 7.643], [9.879, 6.281, 4.988], [3.711, 5.78, 10.219], [8.375, 9.196, 4.642], [9.379, 6.731, 7.809], [5.556, 2.24, 6.637], [3.368, 1.188, 1.149], [10.361, 9.334, 8.662], [6.702, 10.498, 8.509], [1.285, 6.516, 6.803], [8.55, 4.361, 3.265], [9.989, 8.572, 0.317], [7.129, 6.81, 4.545], [4.53, 0.498, 4.017], [4.381, 8.929, 8.758], [6.943, 5.471, 7.147], [6.674, 4.59, 0.774], [7.969, 2.01, 2.07], [9.025, 0.501, 9.663], [0.724, 7.341, 9.734], [5.852, 3.317, 3.37], [1.864, 7.15, 1.428], [2.773, 4.618, 1.939], [6.325, 6.362, 9.433], [10.588, 5.093, 1.491], [6.547, 7.962, 7.104], [4.077, 6.272, 7.403], [5.28, 4.784, 5.337], [5.111, 3.918, 8.365], [5.816, 9.305, 3.172], [0.464, 4.223, 3.646], [0.837, 0.565, 10.322], [8.89, 6.124, 10.401], [5.521, 10.126, 0.224], [9.092, 10.758, 7.117], [2.374, 3.935, 7.338], [4.462, 1.102, 9.082], [5.048, 10.16, 6.119], [9.001, 3.215, 10.723], [3.205, 1.608, 6.435], [3.325, 2.83, 3.654], [7.69, 0.784, 4.391], [0.911, 2.491, 1.222], [2.822, 9.235, 3.947], [4.687, 6.018, 2.659], [8.026, 2.978, 8.0], [2.813, 5.062, 4.89], [2.362, 9.195, 10.433], [0.824, 9.575, 1.86], [8.0, 9.763, 1.894], [2.314, 2.555, 9.352], [0.378, 4.561, 9.622], [9.354, 7.176, 2.777], [7.15, 7.533, 1.084], [0.141, 9.608, 5.283], [4.563, 7.78, 5.176], [6.86, 1.892, 10.366], [1.837, 0.862, 3.647], [10.592, 2.154, 8.106], [4.512, 7.996, 0.906]], "Ta": [[3.45, 6.303, 1.153], [5.823, 6.59, 5.807], [3.831, 2.488, 8.024], [7.588, 2.889, 3.787], [0.171, 0.273, 8.584], [9.463, 10.839, 5.239], [4.212, 4.512, 3.707], [1.156, 9.969, 3.641]]}}, "run_times": ["melt and quench on the learned potential PET-MAD-S 1.6 (with VASP's single points, to correct its pressure), 6 runs (97 to 103 atoms): 3,765 to 4,231 s each on 4 vCPUs (Intel Xeon).", "r²SCAN+rVV10 relaxation in VASP, 6 runs (97 to 103 atoms): 319 to 1,975 s each on 16 vCPUs (AMD EPYC).", "r²SCAN response to a field in VASP, 4 runs (97 to 103 atoms): 877 to 3,168 s each on 16 vCPUs (AMD EPYC, Intel Xeon).", "r²SCAN+rVV10 force constants in VASP, 4 runs (97 to 103 atoms): 534 to 998 s each on 16 vCPUs (AMD EPYC, Intel Xeon).", "r²SCAN+rVV10 elastic constants in VASP, 6 runs (97 to 103 atoms): 874 to 1,215 s each on 16 vCPUs (AMD EPYC, Intel Xeon).", "HSE06 levels in VASP, 4 runs (97 to 103 atoms): 163 to 229 s each on 16 vCPUs (AMD EPYC).", "r²SCAN optical spectrum in VASP, 4 runs (97 to 103 atoms): 595 to 933 s each on 16 vCPUs (AMD EPYC, Intel Xeon)."]}